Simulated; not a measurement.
{"formula": "Ti4RhPd", "space_group": "Cmmm", "property": "orbital make-up of the electronic states", "method": {"name": "r²SCAN, with Löwdin's projections of the states", "program": "our DFT code", "known_error": "In our tests on 61 crystals, our DFT code and VASP agreed within 0.05 eV on a centre and 1 point on a share nine times in ten, but another choice of orbitals often changes a share by 10 to 60% of itself, and typically moves a centre by 0.1 eV, or by 0.3 for an early metal's d and 0.7 for a metal's p."}, "notes": ["Our DFT code projects the states on free atoms' orbitals, made orthogonal by Löwdin's method, and our own script averages over energy, so counts and shares are approximate.", "A shell's centre is the mean energy of the middle 80% of its filled states, over all its element's atoms, and its marks are the means around their 10% and 90% points. Its count includes its share of the bonds, so a formally empty shell has one too.", "Energies are from the Fermi level, and states are counted down to −12 eV, or −17 for Ti 3d. A shell may have gaps between its marks, so its centre is a mean and needn't be a level. Weight in a distant band can pull a mark far out, and the centre too.", "Densities of states are of both spins, and are converged to about 5%, except beside narrow peaks and in dips. Those at the Fermi level are averaged over about 0.1 eV, so beside a steep edge they take in its tail.", "The rest of the states lies in shells that aren't named, such as most elements' outer s, or in no orbital, as between the atoms. Most metals' empty p shells aren't projected on, so their neighbours' counts and shares take in part of that weight."], "structure": {"cell": {"a": 4.345, "b": 9.906, "c": 4.341}, "sites": [["Ti", "4i", 0, 0.3368, 0], ["Ti", "4j", 0, 0.1619, 0.5], ["Rh", "2a", 0, 0, 0], ["Pd", "2c", 0.5, 0, 0.5]], "relaxed_in": "r²SCAN", "starting_structure": "a calculated one from the Open Quantum Materials Database"}, "values": {"filled_shells": {"Ti 3d": {"electrons_per_atom": 2.9, "centre_eV": -1.58, "lower_mark_eV": -4.1, "upper_mark_eV": -0.4}, "Rh 4d": {"electrons_per_atom": 8.3, "centre_eV": -3.26, "lower_mark_eV": -4.6, "upper_mark_eV": -1.8}, "Pd 4d": {"electrons_per_atom": 9.2, "centre_eV": -4.23, "lower_mark_eV": -4.9, "upper_mark_eV": -2.4}}, "states_at_the_fermi_level_per_eV_per_atom": 0.65, "mean_states_per_eV_per_atom_in_ranges_from_the_fermi_level": {"−1.5 to 0 eV": 1.04, "−0.3 to 0 eV": 0.68, "0 to 0.3 eV": 0.58, "0 to 1.5 eV": 1.28}, "shares_at_the_fermi_level_percent": {"Ti 3d": 63, "Rh 4d": 9, "Pd 4d": 9, "the rest": 19}, "states_at_the_fermi_level_per_eV_per_atom_of_its_element": {"Ti 3d": 0.62, "Rh 4d": 0.37, "Pd 4d": 0.35}}, "ground_state": {"method": "r²SCAN", "program": "our DFT code", "energy_above_hull_meV_per_atom": 13, "magnetic_order": "none"}, "notes_on_the_results": {"notes": ["Within 1.5 eV of the Fermi level the density of states, per eV and atom and averaged over about 0.1 eV, is highest (2.43) at −0.85 eV. It stays above half of that from −1.03 to −0.68 eV. Within 1.5 eV of the Fermi level it is lowest (0.52) at +0.30 eV.", "The remaining notes are on the crystal's structure and ground state.", "Another structure of this formula, one from OQMD in space group P4/mmm, lies 7 meV per atom below the crystal."]}, "run_times": {"this_property": ["Our DFT code, r²SCAN single point with density of states (6 atoms, 648 k-points, 4,335-point k-mesh for the density of states): 18 s on 16 vCPUs (AMD EPYC)."]}}